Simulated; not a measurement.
{"series": "Ions by the loss of F from SnMeₙF, in the gas", "what_changes": "the number of Me ligands, n", "about": "These values are gathered from the members' own records, and the series may have further members that aren't given here. A pair of members is compared in the methods that have both. The methods disagree on it if two put it in opposite orders, each by more than any stated margin, and it's otherwise too close to tell if one is within that margin. Signs are counted likewise. A percentage is null where the mean size is within the margin. Agreement between methods doesn't show that they're right.", "quantities": [{"quantity": "the threshold at 0 K of dissociative attachment, with the electron on what is lost, in eV", "methods_and_checks": ["A threshold is the least energy that an electron has to bring for the parts at rest, with no barrier or resonance calculated, and a negative one means that the step gives out energy. Single points in PySCF, in a triple-zeta basis with diffuse functions (quadruple zeta for CCSD(T)), on ωB97X-D3(BJ) structures, with a shared spin–orbit shift and, unless the value is vertical, zero-point energy. A member may never have been made. Each ion has the lowest form that any start reached. Other isomers weren't searched for, and may lie lower. Thresholds of attachment aren't checked against measurements."], "members": [{"member": "e⁻ + SnF → Sn + F⁻", "note": "One determinant may give only part of the spin–orbit lowering of the free Sn, so thresholds that produce it may be too high.", "ωB97M-V": 1.59, "PBE0-D3(BJ)": 1.6, "r²SCAN-D4": 1.69, "B2GP-PLYP-D3(BJ)": 1.55, "CCSD(T)": 1.55}, {"member": "e⁻ + SnMeF → SnMe + F⁻", "ωB97M-V": 1.75, "PBE0-D3(BJ)": 1.74, "r²SCAN-D4": 1.82, "B2GP-PLYP-D3(BJ)": 1.71, "CCSD(T)": 1.76}, {"member": "e⁻ + SnMe2F → SnMe2 + F⁻", "ωB97M-V": 0.7, "PBE0-D3(BJ)": 0.78, "r²SCAN-D4": 0.93, "B2GP-PLYP-D3(BJ)": 0.62, "CCSD(T)": 0.67}, {"member": "e⁻ + SnMe3F → SnMe3 + F⁻", "ωB97M-V": 2.0, "PBE0-D3(BJ)": 1.96, "r²SCAN-D4": 2.0, "B2GP-PLYP-D3(BJ)": 1.95, "CCSD(T)": 2.05}], "agreement": {"margin": 0.05, "all methods": {"on_each_member's_sign": {"agree": 4, "disagree": 0}, "on_each_pair's_order": {"agree": 6, "disagree": 0}}, "PBE0-D3(BJ) against ωB97M-V": {"on_each_member's_sign": {"agree": 4, "disagree": 0}, "on_each_pair's_order": {"agree": 6, "disagree": 0}, "mean_difference": 0.01, "mean_absolute_difference_as_percent_of_the_mean_size": 2.3, "mean_absolute_difference_in_changes_between_members_as_percent_of_their_mean_size": 9.4}, "r²SCAN-D4 against ωB97M-V": {"on_each_member's_sign": {"agree": 4, "disagree": 0}, "on_each_pair's_order": {"agree": 6, "disagree": 0}, "mean_difference": 0.1, "mean_absolute_difference_as_percent_of_the_mean_size": 6.6, "mean_absolute_difference_in_changes_between_members_as_percent_of_their_mean_size": 17.7}, "B2GP-PLYP-D3(BJ) against ωB97M-V": {"on_each_member's_sign": {"agree": 4, "disagree": 0}, "on_each_pair's_order": {"agree": 6, "disagree": 0}, "mean_difference": -0.0525, "mean_absolute_difference_as_percent_of_the_mean_size": 3.5, "mean_absolute_difference_in_changes_between_members_as_percent_of_their_mean_size": 3.2}, "CCSD(T) against ωB97M-V": {"on_each_member's_sign": {"agree": 4, "disagree": 0}, "on_each_pair's_order": {"agree": 6, "disagree": 0}, "mean_difference": -0.0025, "mean_absolute_difference_as_percent_of_the_mean_size": 2.2, "mean_absolute_difference_in_changes_between_members_as_percent_of_their_mean_size": 7.6}}}, {"quantity": "the threshold at 0 K of dissociative ionisation, in eV", "methods_and_checks": ["A threshold is the least energy that an electron has to bring for the parts at rest, with no barrier or resonance calculated, and a negative one means that the step gives out energy. Single points in PySCF, in a triple-zeta basis with diffuse functions (quadruple zeta for CCSD(T)), on ωB97X-D3(BJ) structures, with a shared spin–orbit shift and, unless the value is vertical, zero-point energy. A member may never have been made. Each ion has the lowest form that any start reached. Other isomers weren't searched for, and may lie lower. The check that follows covers only the members that are marked as within it. On 16 measured thresholds of dissociative ionisation (of halomethanes, three hydrides and three carbonyls), ωB97M-V is off by a mean of 0.25 eV (2.1%), which passes the limit of 3% that was set beforehand, as do its trends."], "members": [{"member": "e⁻ + SnF → Sn⁺ + F + 2 e⁻", "ωB97M-V": 11.97, "PBE0-D3(BJ)": 11.97, "r²SCAN-D4": 12.23, "B2GP-PLYP-D3(BJ)": 11.96, "CCSD(T)": 12.03}, {"member": "e⁻ + SnMeF → SnMe⁺ + F + 2 e⁻", "ωB97M-V": 11.81, "PBE0-D3(BJ)": 11.73, "r²SCAN-D4": 11.98, "B2GP-PLYP-D3(BJ)": 11.78, "CCSD(T)": 11.88}, {"member": "e⁻ + SnMe2F → SnMe2⁺ + F + 2 e⁻", "ωB97M-V": 11.69, "PBE0-D3(BJ)": 11.57, "r²SCAN-D4": 11.77, "B2GP-PLYP-D3(BJ)": 11.64, "CCSD(T)": 11.78}, {"member": "e⁻ + SnMe3F → SnMe3⁺ + F + 2 e⁻", "ωB97M-V": 11.64, "PBE0-D3(BJ)": 11.48, "r²SCAN-D4": 11.68, "B2GP-PLYP-D3(BJ)": 11.59, "CCSD(T)": 11.75}], "agreement": {"margin": 0.05, "all methods": {"on_each_member's_sign": {"agree": 4, "disagree": 0}, "on_each_pair's_order": {"agree": 5, "disagree": 0, "too_close_to_tell": 1}}, "PBE0-D3(BJ) against ωB97M-V": {"on_each_member's_sign": {"agree": 4, "disagree": 0}, "on_each_pair's_order": {"agree": 5, "disagree": 0, "too_close_to_tell": 1}, "mean_difference": -0.09, "mean_absolute_difference_as_percent_of_the_mean_size": 0.8, "mean_absolute_difference_in_changes_between_members_as_percent_of_their_mean_size": 46.8}, "r²SCAN-D4 against ωB97M-V": {"on_each_member's_sign": {"agree": 4, "disagree": 0}, "on_each_pair's_order": {"agree": 5, "disagree": 0, "too_close_to_tell": 1}, "mean_difference": 0.137, "mean_absolute_difference_as_percent_of_the_mean_size": 1.2, "mean_absolute_difference_in_changes_between_members_as_percent_of_their_mean_size": 67.6}, "B2GP-PLYP-D3(BJ) against ωB97M-V": {"on_each_member's_sign": {"agree": 4, "disagree": 0}, "on_each_pair's_order": {"agree": 5, "disagree": 0, "too_close_to_tell": 1}, "mean_difference": -0.035, "mean_absolute_difference_as_percent_of_the_mean_size": 0.3, "mean_absolute_difference_in_changes_between_members_as_percent_of_their_mean_size": 12.6}, "CCSD(T) against ωB97M-V": {"on_each_member's_sign": {"agree": 4, "disagree": 0}, "on_each_pair's_order": {"agree": 5, "disagree": 0, "too_close_to_tell": 1}, "mean_difference": 0.0825, "mean_absolute_difference_as_percent_of_the_mean_size": 0.7, "mean_absolute_difference_in_changes_between_members_as_percent_of_their_mean_size": 15.3}}}, {"quantity": "the threshold at 0 K of dissociative attachment, with the electron on what remains, in eV", "methods_and_checks": ["A threshold is the least energy that an electron has to bring for the parts at rest, with no barrier or resonance calculated, and a negative one means that the step gives out energy. Single points in PySCF, in a triple-zeta basis with diffuse functions (quadruple zeta for CCSD(T)), on ωB97X-D3(BJ) structures, with a shared spin–orbit shift and, unless the value is vertical, zero-point energy. A member may never have been made. Each ion has the lowest form that any start reached. Other isomers weren't searched for, and may lie lower. Thresholds of attachment aren't checked against measurements."], "members": [{"member": "e⁻ + SnF → Sn⁻ + F", "ωB97M-V": 3.81, "PBE0-D3(BJ)": 3.57, "r²SCAN-D4": 3.62, "B2GP-PLYP-D3(BJ)": 3.78, "CCSD(T)": 3.66}, {"member": "e⁻ + SnMeF → SnMe⁻ + F", "ωB97M-V": 4.26, "PBE0-D3(BJ)": 4.02, "r²SCAN-D4": 4.07, "B2GP-PLYP-D3(BJ)": 4.22, "CCSD(T)": 4.18}, {"member": "e⁻ + SnMe2F → SnMe2⁻ + F", "ωB97M-V": 3.32, "PBE0-D3(BJ)": 3.22, "r²SCAN-D4": 3.34, "B2GP-PLYP-D3(BJ)": 3.27, "CCSD(T)": 3.25}, {"member": "e⁻ + SnMe3F → SnMe3⁻ + F", "ωB97M-V": 3.78, "PBE0-D3(BJ)": 3.71, "r²SCAN-D4": 3.77, "B2GP-PLYP-D3(BJ)": 3.74, "CCSD(T)": 3.76}], "agreement": {"margin": 0.05, "all methods": {"on_each_member's_sign": {"agree": 4, "disagree": 0}, "on_each_pair's_order": {"agree": 5, "disagree": 0, "too_close_to_tell": 1}}, "PBE0-D3(BJ) against ωB97M-V": {"on_each_member's_sign": {"agree": 4, "disagree": 0}, "on_each_pair's_order": {"agree": 5, "disagree": 0, "too_close_to_tell": 1}, "mean_difference": -0.162, "mean_absolute_difference_as_percent_of_the_mean_size": 4.3, "mean_absolute_difference_in_changes_between_members_as_percent_of_their_mean_size": 22.8}, "r²SCAN-D4 against ωB97M-V": {"on_each_member's_sign": {"agree": 4, "disagree": 0}, "on_each_pair's_order": {"agree": 5, "disagree": 0, "too_close_to_tell": 1}, "mean_difference": -0.0925, "mean_absolute_difference_as_percent_of_the_mean_size": 2.7, "mean_absolute_difference_in_changes_between_members_as_percent_of_their_mean_size": 28.4}, "B2GP-PLYP-D3(BJ) against ωB97M-V": {"on_each_member's_sign": {"agree": 4, "disagree": 0}, "on_each_pair's_order": {"agree": 5, "disagree": 0, "too_close_to_tell": 1}, "mean_difference": -0.04, "mean_absolute_difference_as_percent_of_the_mean_size": 1.1, "mean_absolute_difference_in_changes_between_members_as_percent_of_their_mean_size": 2.1}, "CCSD(T) against ωB97M-V": {"on_each_member's_sign": {"agree": 4, "disagree": 0}, "on_each_pair's_order": {"agree": 5, "disagree": 0, "too_close_to_tell": 1}, "mean_difference": -0.08, "mean_absolute_difference_as_percent_of_the_mean_size": 2.1, "mean_absolute_difference_in_changes_between_members_as_percent_of_their_mean_size": 14.0}}}]}